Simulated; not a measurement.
{"formula": "BeZnSi2As4", "space_group": "I-4", "property": "point defect", "of": {"defect": "Mn on Zn's site"}, "method": {"name": "HSE06 supercell at one k-point, with the atoms held where r²SCAN left them after a search in PBEsol, and corrected for its size", "program": "VASP 6.6.1, with our DFT code for the band gap and the permittivities, and pydefect 0.10.1 for the correction", "known_error": "Twelve levels of V to Ni in five semiconductors, none an oxide or halide, lay 0.2 eV too near the valence band on average and up to 0.75."}, "notes": ["Charges from +3 to −3 were calculated, in a supercell of 48 atoms whose images lie 10.2 Å apart. There, at one mean-value k-point, away from Γ, VASP relaxed 35 defect structures with PBEsol, and then, with r²SCAN, the best at each charge that the defect held. A relaxation stops, often at its first step in the second functional, once it is predicted to gain under 4 meV more in the first or 8 meV in the second, and that gain is counted. One that runs out of steps may have up to 50 meV left. The size correction (after Kumagai and Oba) uses a static permittivity of 11.5 to 11.7 by axis.", "VASP then ran HSE06 on four of the defect's structures and on the perfect cell, with the atoms held. Those are the states that were stable in r²SCAN or might become so, with any other spin that lay lowest in PBEsol but that neither of the two could hold, and the hybrid hasn't tested any other charge. The valence-band top is the perfect cell's highest level, moved by r²SCAN's step from its k-point to the true top, and the gap of 1.8 eV is HSE06's by our DFT code.", "Where Mn has a partly filled d or f shell, its levels are less sure, since its structures and spins come from semilocal functionals, and a hybrid too can misplace such a shell.", "Only the nearest neighbours are listed, so longer bonds may be left out.", "The remaining notes are on the crystal's structure and ground state.", "The gap in r²SCAN is typically 20 to 30% too narrow, by our tests."], "structure": {"cell": {"a": 5.464, "c": 10.814}, "sites": [["Be", "2a", 0, 0, 0], ["Zn", "2c", 0, 0.5, 0.25], ["Si", "2b", 0, 0, 0.5], ["Si", "2d", 0, 0.5, 0.75], ["As", "8g", 0.2374, 0.248, 0.8802]], "relaxed_in": "r²SCAN", "starting_structure": "a calculated one from the Open Quantum Materials Database"}, "values": {"host_band_gap_eV": 1.76, "stable_charges": [0], "transition_levels": []}, "ground_state": {"method": "r²SCAN", "program": "our DFT code", "energy_above_hull_meV_per_atom": 10, "magnetic_order": "none"}, "notes_on_the_results": {"notes": ["The defect is neutral at every Fermi level, with no level found in the gap. No positive state was found to be stable in the gap (though the crossing (+1/0) lies only 0.01 eV inside the valence band). No negative state was found to be stable in the gap (though the crossing (0/−1) lies only 0.37 eV inside the conduction band).", "Counting from the valence-band top, the study from r²SCAN's energies, in the same gap, has no level in the gap.", "At a charge of 0, with five unpaired electrons and 96% of the atoms' spin on one Mn, it has 4 As at 2.48 Å, where Zn had 4 As at 2.42 Å.", "In HSE06 some of the charge is in a band at a charge of +2, so that state is left out."]}, "run_times": {"this_property": ["Our DFT code, r²SCAN single point (8 atoms, 75 k-points): 8 s on 4 vCPUs (AMD EPYC).", "Our DFT code, HSE06 single point with band energies (8 atoms, 5×5×5 k-mesh, bands at 4 k-points): 80 s on 16 vCPUs (AMD EPYC).", "Our DFT code, r²SCAN single point with band energies (8 atoms, 128 k-points, bands at 4 k-points): 11 s on 4 vCPUs (AMD EPYC).", "Our DFT code, r²SCAN DFPT Γ-point phonons, permittivity and Born charges with their ground state (8 atoms, 128 k-points, 432-point k-mesh for the density and further k-points of its own for the field's response): 55 s on 16 vCPUs (AMD EPYC).", "pydefect, finite-size charge corrections, 42 runs: 2 to 3 s each on 4 vCPUs (AMD EPYC), summing to 1.8 min.", "Its runs, timed or not, include those on the perfect crystal, and the semilocal search for the defect's structures."]}}